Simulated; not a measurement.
{"formula": "Rb3Sr2NpTe6", "space_group": "C2/m", "property": "effective masses", "method": {"name": "r²SCAN+rVV10 without spin–orbit coupling or phonons, as the bare bands' conductivity masses, averaged over each edge's carriers at 300 K", "program": "The DFT code and BoltzTraP2 26.3.1"}, "notes": ["A carrier's mass is the harmonic mean over directions.", "The distance to the next band is the least at one k-point, among the states within 0.1 eV of the edge.", "The moments are held in their order, which a real crystal may have lost at 300 K. Another order, even of nearly the same energy, can halve or double a heavy mass.", "Values are capped at 50 mₑ. A heavier mass is only rough, and the interpolation's noise can make it far too light.", "In reality an actinide's 5f bands are much changed by spin–orbit coupling and by correlation, which are left out, so the figures for any edge that is made of them are only a rough guide.", "The remaining notes are on the crystal's structure and ground state.", "A partly filled 5f shell has several states in r²SCAN, and a calculation can end in one that is up to 0.1 eV per atom above the lowest, with another gap and another ranking of the magnetic orders.", "The ground state's moments on neptunium are the spins alone, without the orbital moments that spin–orbit coupling brings. The real moments on neptunium, and their order, may be quite different, or they may vanish.", "Spin–orbit coupling, which is left out, splits the 5f bands of neptunium, and may change the band gap markedly.", "r²SCAN+rVV10 can choose the wrong magnetic order, or give one to a crystal that really has none."], "caution": "Some of these results are doubtful; see the notes after them.", "values": {"electron_mass_mₑ": 2.0, "electron_masses_by_direction_mₑ": {"along a": 0.75, "along b": 6.4, "normal to the ab plane": "over 50"}, "electron_density_of_states_mass_mₑ": 3.4, "effective_density_of_conduction_states_at_300_K_per_cm3": 1.6e+20, "distance_to_the_next_conduction_band_of_its_spin_eV": 0.03, "hole_mass_mₑ": 3.7, "hole_masses_by_direction_mₑ": {"at 4° from a": 2.5, "along b": 4.4, "at 4° from the normal to the ab plane": 5.5}, "hole_density_of_states_mass_mₑ": 7.1, "effective_density_of_valence_states_at_300_K_per_cm3": 4.8e+20, "distance_to_the_next_valence_band_of_its_spin_eV": 0.0}, "structure": {"cell": {"a": 8.078, "b": 13.955, "c": 8.911, "beta": 107.5}, "sites": [["Rb", "2a", 0, 0, 0], ["Rb", "4g", 0, 0.3246, 0], ["Sr", "4h", 0, 0.1654, 0.5], ["Np", "2d", 0, 0.5, 0.5], ["Te", "4i", 0.2664, 0, 0.7123], ["Te", "8j", 0.2223, 0.3461, 0.7086]], "relaxed_in": "r²SCAN+rVV10", "starting_structure": "a calculated one from the Alexandria database"}, "ground_state": {"method": "r²SCAN+rVV10", "program": "dft", "energy_above_hull_meV_per_atom": 67, "magnetic_order": "antiferromagnetic"}, "notes_on_the_results": {"notes": ["Electrons: 0.75 mₑ along a, 6.39 along b and 200 normal to the ab plane, with a harmonic mean of 2.01. Their density-of-states mass, with all bands and valleys, is 3.41 mₑ. At the edge's own wavevector, the next band of its spin lies 0.24 eV higher. Among the states within 0.1 eV of the edge, that vertical distance falls to about 0.03 eV.", "The magnetic cell is twice as large as the crystal's primitive cell. That folds the bands, so the next band can be the same one, brought from another wavevector.", "The remaining notes are on the crystal's structure and ground state.", "In r²SCAN+rVV10, a gap as narrow as this crystal's is often half the real one, or less."], "on_the_method": {"known_error": "We have no test on magnets or on bands as narrow as its holes', whose masses depend strongly on the functional, and whose real carriers often hop as small polarons."}}, "run_times": {"this_property": ["r²SCAN+rVV10 single point with band energies, 8 runs (24 atoms, 48 k-points, spin-polarised): from 7.4 min (bands at 24 k-points) to 33 min (bands at 320 k-points) on 16 vCPUs (Intel Xeon), summing to 2.5 h.", "BoltzTraP2, band interpolation and Boltzmann transport (24 atoms, 26 bands, 437 irreducible k-points): 5 s on 4 vCPUs (Intel Xeon).", "Together these used 41 vCPU-hours."]}}